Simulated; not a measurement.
{"formula": "InCr(BF4)F2", "space_group": "P1", "property": "refractive index and optical absorption", "method": {"name": "r²SCAN+U by independent particles, moved to HSE06's gap, without excitons, local fields, phonons or spin–orbit coupling", "program": "dft", "known_error": "We have no test on magnets, and in our tests on 54 other crystals with direct gaps over 1.2 eV, it missed the refractive index measured below the gap by 3% on average."}, "notes": ["In a magnet one shift for all transitions is crude, and those within an ion's own shell, which colour many such crystals, are missing.", "Spin–orbit coupling, which is left out, may change the gap and this spectrum.", "The onsets share the error of HSE06's gap. In our tests on 44 magnetic insulators of 3d metals, HSE06 missed the measured gap, mostly an edge of absorption, by 0.7 eV on average, and was usually too wide.", "Coordinates of k are in the reciprocal axes of the conventional cell.", "The remaining notes are on the crystal's structure and ground state.", "In our tests on five chlorides and bromides, the gap in r²SCAN with a U was up to 1.5 eV too narrow. We have tested no fluoride, whose gap may be several eV too narrow.", "r²SCAN+U can choose the wrong magnetic order, or give one to a crystal that really has none."], "caution": "The crystal's structure or ground state is in some doubt; see the notes after the results.", "values": {"refractive_index_at_long_wavelengths": 1.56, "electronic_permittivity": 2.44, "refractive_index_at_589_nm": 1.59, "refractive_index_at_589_nm_by_polarisation": {"at 40° from b": 1.53, "at 41° from a": 1.57, "at 34° from c": 1.67}, "birefringence_at_long_wavelengths": 0.12, "birefringence_at_589_nm": 0.146, "abbe_number": 23, "onset_of_direct_absorption_at_1_per_μm_eV": 3.81, "onset_above_band_gap_eV": 0.15, "onset_of_direct_absorption_at_10_per_μm_eV": 3.98, "direct_absorption_at_589_nm_per_μm": 0, "efficiency_of_an_ideal_solar_cell_0.5_μm_thick_by_direct_absorption_percent": 0.2}, "structure": {"cell": {"a": 4.822, "b": 5.489, "c": 5.922, "alpha": 96.1, "beta": 100.01, "gamma": 104.5}, "sites": [["In", "1a", 0, 0, 0], ["Cr", "1a", 0.2692, 0.7944, 0.6004], ["B", "1a", 0.6797, 0.3293, 0.461], ["F", "1a", 0.0164, 0.8353, 0.3279], ["F", "1a", 0.459, 0.4487, 0.4368], ["F", "1a", 0.5255, 0.7656, 0.8785], ["F", "1a", 0.5902, 0.1038, 0.5623], ["F", "1a", 0.7515, 0.2659, 0.2523], ["F", "1a", 0.9331, 0.4835, 0.6244]], "relaxed_in": "r²SCAN+U (U = 1 eV on Cr)", "starting_structure": "a calculated one from the Alexandria database"}, "ground_state": {"method": "r²SCAN+U", "program": "dft", "energy_above_hull_meV_per_atom": 92, "magnetic_order": "ferromagnetic", "kind_of_order_is_decided_in_this_method": false}, "notes_on_the_results": {"notes": ["Every transition is moved up by 1.42 eV, which makes the least direct gap 3.81 eV, as in HSE06. The band gap in HSE06 is 3.66 eV, and without phonons nothing is absorbed between the two.", "The transition across r²SCAN+U's least direct gap, at a point near k = (−0.45, 0.47, 0.38), is weak: its Kane energy 2|p|²/m is 0.11 eV, as a mean over polarisations. The first transition at that point whose mean Kane energy is 1 eV or more lies 1.45 eV higher.", "Some polarisation reaches 1 per μm at 3.81 eV, and at 3.94 eV all of them do, a spread of 0.13 eV. The first polarisation lies at 49° from c and the last at 30° from a, 86° apart.", "Up to 11 eV, the mean ε₂, smoothed, has 6 peaks, of which the lowest in energy and the most prominent are 0.70 at 4.0 eV, 2.0 at 5.4 eV, 3.6 at 6.0 eV and 2.6 at 6.9 eV.", "The remaining notes are on the crystal's structure and ground state.", "The lowest calculated mixture of competing phases rests on the fitted energy of Cr, with which that metal's compounds are usually off by 0.1 eV for each of its atoms, and seldom by over 0.3. Alloys and other metal-rich compounds of Cr are left out in r²SCAN+U, and one of them might lower the mixture.", "The magnetic order is undecided, since the lowest states are too close to rank with confidence.", "The gap depends on the order: in r²SCAN+U and on the same k-points, another state, with opposed spins and no net moment, has a gap that is 0.15 eV wider."]}, "run_times": {"this_property": ["HSE06 single point with band energies (9 atoms, 60 k-points, bands at 10 k-points, spin-polarised): 51 s on 16 vCPUs (AMD EPYC).", "r²SCAN+U single point with independent-particle optics, 2 runs (9 atoms, 288 k-points, spin-polarised): 47 s (1 k-point for the optics, 20 empty bands) and 4.8 min (36 empty bands) on 16 vCPUs (AMD EPYC).", "Together these used 1.7 vCPU-hours."]}}